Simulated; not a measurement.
{"formula": "CaLaGaO4", "space_group": "Pnma", "property": "elastic stiffness", "method": {"name": "r²SCAN, from the stresses under strains of about 1% with the atoms relaxed, at 0 K", "program": "dft", "known_error": "In our tests of r²SCAN on semiconductors and insulators without moments, the bulk modulus was typically 6% from the measured one (167 crystals), and the shear modulus 4%, mostly too high (57)."}, "notes": ["The constants are the independent ones, in Voigt's notation, with x along a and y in the plane of a and b.", "The first three moduli are a polycrystal's, as Hill's means of Reuss's and Voigt's bounds, and they give the sound speeds and the Debye temperature. The hydrostatic bulk modulus is a single crystal's, in the limit of zero pressure. The minimum conductivity is Cahill's estimate of what vibrations alone would carry in the same solid fully disordered, at high temperature, and isn't the crystal's.", "An elastically stable crystal can still have unstable vibrations.", "The remaining notes are on the crystal's structure and ground state.", "A measured crystal that otherwise matches it is reported with a distortion to a lower symmetry, which the calculated one lacks.", "The gap in r²SCAN is typically 20 to 30% too narrow, by our tests."], "caution": "The crystal's structure or ground state is in some doubt; see the notes after the results.", "structure": {"cell": {"a": 11.805, "b": 6.864, "c": 5.343}, "sites": [["Ca", "4a", 0, 0, 0], ["La", "4c", 0.2201, 0.25, 0.4874], ["Ga", "4c", 0.4107, 0.25, 0.9315], ["O", "4c", 0.0521, 0.25, 0.7263], ["O", "4c", 0.4098, 0.25, 0.271], ["O", "8d", 0.1611, 0.54, 0.2704]], "relaxed_in": "r²SCAN", "starting_structure": "a measured one from the Crystallography Open Database"}, "values": {"bulk_modulus_GPa": 115, "shear_modulus_GPa": 45.1, "young_modulus_GPa": 120, "poisson_ratio": 0.33, "elastically_stable": true, "elastic_constants_GPa": {"C11": 151, "C12": 91.7, "C13": 80.1, "C22": 176, "C23": 90.8, "C33": 185, "C44": 47.8, "C55": 52.3, "C66": 44.1}, "density_g_per_cm3": 4.8, "hydrostatic_bulk_modulus_GPa": 114, "bulk_modulus_bounds_GPa": [114, 115], "shear_modulus_bounds_GPa": [44.6, 45.5], "universal_anisotropy_index": 0.1, "bulk_over_shear_modulus": 2.55, "young_moduli_along_x_y_z_GPa": [95.9, 108, 128], "linear_compressibilities_along_x_y_z_per_TPa": [3.79, 2.36, 2.61], "longitudinal_sound_speed_km_per_s": 6.04, "transverse_sound_speed_km_per_s": 3.06, "mean_sound_speed_km_per_s": 3.43, "debye_temperature_K": 410, "minimum_lattice_thermal_conductivity_W_per_m_K": 1.1}, "ground_state": {"method": "r²SCAN", "program": "dft", "energy_above_hull_meV_per_atom": 0, "magnetic_order": "none"}, "notes_on_the_results": {"notes": ["The remaining notes are on the crystal's structure and ground state.", "The crystal's relaxation began in space group Pna2_1 with 28 atoms in the primitive cell, and ended within 0.03 Å of the higher symmetry of space group Pnma.", "Learned potentials relaxed some other structures of this formula and put them higher, and DFT didn't calculate them, so one may still be lower."]}, "run_times": {"this_property": ["r²SCAN relaxation in a fixed cell for the elastic constants, 7 runs (28 atoms, 48 k-points): from 15 s (1 step) to 87 s (5 steps) on 16 vCPUs, summing to 5.9 min."]}}